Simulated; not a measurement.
{"material": "amorphous Si₆₆Zr₁₉La₁₅ oxynitride with 31% N", "nominal_atomic_percent": {"La": 5.62, "N": 19.38, "O": 43.13, "Si": 24.75, "Zr": 7.13}, "how_its_cells_were_made": "The learned potential PET-MAD-S 1.6 cooled 6 melts of about 101 atoms (starting temperature 3900 to 4100 K) at 86 to 91 K/ps, with its pressure corrected to DFT's, to 45% of their starting temperature, and then to 300 K in a few ps. VASP, in r²SCAN+rVV10 without spin, then relaxed each glass's atoms and volume at 0 K. Springs kept the hot anions from pairing. So fast a quench leaves more disorder than a real glass has, and the composition may really crystallise or unmix.", "cell": "Number 5 of 6. One cell's values scatter about the glass's.", "atoms_in_the_cell": {"La": 6, "N": 20, "O": 43, "Si": 25, "Zr": 7}, "structure": {"method": "A learned potential's quench, last relaxed in r²SCAN+rVV10 by our DFT code.", "cubic_cell_side_angstrom": 11.025, "positions_angstrom": {"La": [[8.65, 8.96, 8.61], [3.55, 7.38, 5.11], [7.71, 3.96, 1.56], [0.01, 8.97, 5.12], [1.77, 3.56, 0.36], [9.98, 5.47, 6.11]], "N": [[8.52, 8.47, 1.3], [9.86, 10.93, 1.28], [4.73, 0.57, 0.37], [10.68, 1.96, 4.86], [9.88, 7.18, 10.28], [8.37, 2.47, 8.89], [7.97, 1.85, 3.98], [4.09, 10.08, 2.65], [6.08, 7.05, 4.61], [10.84, 2.52, 1.87], [10.49, 2.81, 7.65], [2.66, 4.92, 9.29], [8.34, 3.7, 6.18], [4.63, 0.13, 6.73], [5.37, 8.82, 0.4], [0.39, 8.07, 1.45], [3.54, 2.91, 7.22], [6.91, 10.7, 1.95], [6.9, 7.7, 9.68], [5.9, 2.6, 5.93]], "O": [[3.71, 1.66, 4.7], [2.83, 1.95, 9.84], [5.93, 0.27, 4.42], [1.28, 7.2, 6.31], [8.61, 7.54, 6.09], [6.96, 10.76, 8.32], [1.97, 0.34, 0.72], [6.13, 5.88, 2.17], [3.67, 3.0, 1.31], [2.98, 10.57, 9.4], [1.39, 1.08, 6.78], [4.46, 6.9, 9.7], [8.01, 10.49, 10.52], [0.08, 6.08, 8.2], [9.48, 6.06, 1.78], [1.01, 10.52, 3.42], [6.92, 4.37, 3.98], [10.6, 6.79, 4.12], [8.44, 1.99, 0.52], [2.57, 7.4, 3.01], [8.69, 5.57, 8.4], [9.4, 10.48, 4.5], [7.3, 5.48, 10.92], [2.52, 9.43, 5.32], [3.36, 5.35, 6.49], [5.55, 1.85, 8.66], [6.1, 2.84, 0.08], [5.22, 4.43, 8.17], [10.88, 8.76, 7.74], [1.74, 3.24, 3.57], [5.85, 2.09, 2.48], [4.34, 5.01, 4.04], [10.32, 4.32, 10.03], [10.73, 1.82, 10.35], [0.95, 5.53, 2.09], [6.52, 9.1, 6.39], [8.76, 1.03, 6.48], [6.44, 6.63, 7.19], [2.48, 6.55, 0.38], [2.05, 7.63, 8.96], [10.24, 4.32, 3.69], [4.9, 9.16, 8.47], [1.25, 3.77, 6.01]], "Si": [[9.88, 7.5, 0.88], [10.59, 5.73, 2.94], [8.81, 2.49, 7.23], [10.01, 2.84, 9.3], [5.84, 5.65, 3.76], [9.23, 0.98, 4.88], [0.49, 2.37, 6.35], [4.99, 2.17, 1.05], [3.44, 4.52, 7.88], [5.1, 1.14, 5.47], [6.97, 7.55, 5.95], [6.77, 0.88, 3.16], [9.98, 5.82, 9.38], [9.98, 1.55, 0.83], [7.29, 3.15, 5.02], [8.32, 10.15, 1.08], [1.71, 6.99, 1.75], [5.33, 8.34, 9.79], [5.25, 2.9, 7.51], [0.14, 2.89, 3.47], [3.15, 0.55, 10.65], [0.88, 7.5, 7.84], [2.87, 6.49, 9.81], [5.21, 10.2, 1.4], [5.76, 10.09, 7.45]], "Zr": [[3.09, 3.68, 5.03], [0.68, 10.14, 1.57], [7.03, 1.26, 9.94], [6.86, 7.3, 0.82], [2.94, 10.8, 3.99], [3.01, 0.92, 7.92], [6.74, 5.77, 8.92]]}}, "density": {"method": "The volume that VASP's r²SCAN+rVV10 gave after the learned potential's quench.", "known_error": "It was 4% from the measured density (root mean square) in 45 oxide glasses and dense films.", "g_per_cm3": 3.89}, "thermal_conductivity": {"method": "Calculated by the harmonic theory of Allen and Feldman, in r²SCAN+rVV10 without spin, by our plane-wave PAW DFT code. That relaxed the cell's atoms again at its volume, to 0.003 eV/Å, and found its force constants by perturbation theory, at 500 eV and Γ. They were interpolated to 4×4×4 wavevectors, with the long-ranged forces of the Born charges. A mode's diffusivity sums its couplings to the others by the heat flux, and we gave that sum's delta function a Gaussian's standard deviation of 1.4 meV, which is four spacings of the lower half of the modes. The modes have Bose–Einstein statistics, and the structure is frozen at every temperature. Anharmonicity, the long free paths of sound waves, any electrons' heat and a film's interfaces are left out.", "known_error": "It usually reads low, and it failed its check on films. For about 55 bulk oxide glasses at room temperature, it gave a median 0.8 of the measured value, and 0.65 to 1.1 for eight in ten. About a quarter of those were measured as diffusivities, which we multiplied by our own heat capacities. For 19 oxide and nitride films the median was 0.8 too, but that range was 0.5 to 1.6, and it predicted the changes between one laboratory's films no better than assuming none. In–Zn and In–Ga–Zn oxides read 0.45 to 0.75, and no oxide of Hf or Zr could be checked. Other temperatures are nearly unchecked, and the cold values can be much lower still, as Si₃N₄'s was at 100 K.", "at_300_k_w_per_m_k": 0.777, "along_x_y_and_z_at_300_k_w_per_m_k": [0.703, 0.749, 0.877], "by_temperature_w_per_m_k": {"100 K": 0.378, "150 K": 0.528, "200 K": 0.636, "250 K": 0.716, "300 K": 0.777, "400 K": 0.86, "500 K": 0.911, "600 K": 0.945}}, "dielectric_response": {"method": "Perturbation theory in r²SCAN+rVV10 by our DFT code, on a shifted 2×2×2 mesh, with the ions' part from the harmonic modes at Γ. One soft mode can dominate that part in a cell.", "known_error": "These weren't themselves checked against measurements. In 356 oxide cells both constants were a median 2% above those of a method in VASP, whose static constant erred by about 25% against measured oxides. That one was 1.6 to 1.8 times too high for five of nine films with much La or Zr, and only 0.4 to 0.6 of the four highest measured constants, those of Nb₂O₅, SrTa₂O₆, LaLuO₃ and a bismuth borate.", "electronic_dielectric_constant": 3.58, "static_dielectric_constant": 11.2, "mean_born_charges_e": {"La": 4.14, "N": -2.43, "O": -2.08, "Si": 3.28, "Zr": 4.47}}, "run_times": ["r²SCAN+rVV10 relaxation, perturbation theory with a field and Allen–Feldman sums in our DFT code (101 atoms): 714 s on 16 vCPUs (Intel Xeon)."]}